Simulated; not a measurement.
{"material": "amorphous SiO₂/largely crystalline HfO₂ with an oxide layer of 75% Al and 25% Ag", "family": "dipole layers between amorphous silica and largely crystalline hafnia", "design": {"dopant": "Al", "codopant": "Ag", "share": 25}, "added_cations_1e14_per_cm2": {"Ag": 1.81, "Al": 5.44}, "method": "Learned potentials made this structure. NEP89 quenched the two films, and PET-MAD relaxed them, and then, with every mass set to 25 u, melted the middle of the stack at 5000 K, held it at 3200 K for 4.5 ps, cooled it to 1400 K in 9 ps and then to 100 K, and relaxed it. r²SCAN at 500 eV (PAW, Γ point, dipole correction) then relaxed it for up to 12 steps, towards 0.12 eV/Å. Atoms tagged 0 stayed where the potentials put them, and those tagged 2 moved as one body. The undoped stacks' and crystalline oxides' values were calculated beforehand in the DFT code, with the same PAW files. A threshold shift is the vacuum step of a blank, which is the same stack with a layer of HfO₂, less this stack's.", "check_against_measurements": "This method missed its check: for six elements, differences between mean shifts were 0.32 V off, where 0.25 was allowed and predicting no change gives 0.44. That supports a large change's direction, and not its size. The other quantities are unchecked. No measured shift was compared for Ag. Measured with Al alone, in other stacks: +40 mV for each 10¹⁴/cm² (Suarez-Segovia et al., IEEE Electron Device Letters), and +0.12 V for 0.56 nm of its oxide (Zheng et al., IEEE Transactions on Electron Devices, 2022).", "limits": "There is no silicon channel, gate metal or fixed charge, and the layer was put at the interface by hand. The potentials have no explicit long-range electrostatics. PET-MAD's energies favour large dipoles more than r²SCAN's do, so it probably exaggerates differences between layers. The slab's free faces can set its gap. The melt's height is fixed by an assumed volume for each oxide, which the added thickness mostly repeats.", "note": "This is one small glass. Its step scatters from glass to glass by 0.6 to 1.2 V, depending on the layer, so only the mean of many is a prediction. A state's shares are as the DFT code divides it among the atoms, and another division would give other shares.", "zero_of_the_shifts": "The blank only adds HfO₂ to HfO₂, which should shift nothing, yet its vacuum step lies 0.26 ± 0.05 V from that of the stack with no layer, for an unknown cause. So the zero of these shifts is unsure by about that much, and those from the blank were mostly more negative than the measured ones.", "threshold_shift_of_all_cells_V": {"mean": -0.353, "standard_error": 0.078, "cells": 125, "mean_from_the_stack_with_no_layer": -0.095}, "r2SCAN": {"vacuum_step_hafnia_less_silica_eV": -1.152, "slab_gap_eV": 3.492, "highest_filled_state_shares": {"Si": 0.02, "O": 0.44, "Hf": 0.0, "Al": 0.0, "Ag": 0.53}, "lowest_empty_state_shares": {"Si": 0.12, "O": 0.57, "Hf": 0.08, "Al": 0.04, "Ag": 0.2}, "threshold_shift_V": -0.252, "largest_force_left_eV_per_angstrom": 0.095, "dopants": {"Ag": {"effective_coordination_number": 3.35, "oxygen_bond_angstrom": 2.392, "share_of_its_oxygens_on_Si": 1.0, "share_of_its_oxygens_on_Hf": 0.17}, "Al": {"effective_coordination_number": 4.06, "oxygen_bond_angstrom": 1.789, "share_of_its_oxygens_on_Si": 0.38, "share_of_its_oxygens_on_Hf": 0.67}}, "Si_O_Si_bridges": 38, "oxygens_on_one_Si": 19, "O_O_bonds": 0}, "structure_from_the_learned_potentials": {"cell_angstrom": [10.5, 10.5, 28.0], "elements": "Si O Si O O Si Si O Si O O O O Si O Si O O O O Si O Si O O Si Si Si O O O O Si O O Si O O O Si O O O Si O Si O O O O O O O Si Si O O O O O O O Si Si Si O Si O O Si O O O Hf O O O Hf Hf O Hf O O O O O O O O O O Hf O O O Hf O O O Hf O O O O O Hf O O O Hf O Hf O Hf Hf O Hf O O O O O Hf Hf O Hf Hf O O O Hf O Hf Hf O O Hf O O O Hf O Hf Hf O O Al Al O O O O Al Al Ag Al O Ag O O O Al", "tags": "000011000110111111111010000111101010110101001101010011001110000000001100122111212212122122211111112122112221221221221211122211112212211221222111111111111111111111", "positions_angstrom": [[4.75, 7.036, 8.429], [2.42, 5.132, 5.684], [0.911, 1.338, 5.948], [9.968, 1.146, 5.179], [8.086, 0.026, 13.962], [7.177, 5.516, 9.029], [4.015, 5.354, 6.061], [6.361, 6.863, 8.639], [9.177, 10.267, 5.612], [2.114, 8.979, 8.997], [5.226, 0.066, 12.497], [8.077, 5.046, 7.782], [4.369, 8.046, 9.729], [4.173, 1.021, 11.658], [3.296, 10.349, 10.908], [0.224, 7.792, 12.755], [3.465, 4.464, 9.877], [10.143, 8.126, 9.468], [4.386, 0.304, 8.768], [0.492, 8.999, 11.79], [2.016, 4.744, 9.193], [4.184, 5.686, 7.67], [3.55, 9.57, 9.492], [8.884, 2.545, 7.894], [4.571, 6.675, 5.273], [6.017, 2.934, 6.036], [1.333, 4.062, 6.277], [8.124, 9.064, 13.3], [9.414, 8.13, 13.738], [6.843, 8.39, 14.197], [4.14, 0.568, 15.023], [9.097, 10.41, 7.252], [0.264, 4.54, 11.806], [2.568, 8.235, 5.292], [4.792, 2.302, 10.754], [8.727, 3.839, 6.921], [9.672, 2.105, 13.406], [6.889, 1.024, 9.609], [7.56, 3.459, 5.832], [8.58, 5.779, 11.573], [10.188, 4.301, 6.284], [6.15, 1.795, 16.583], [1.618, 2.688, 5.442], [0.97, 7.788, 8.645], [1.656, 6.316, 8.893], [8.374, 1.59, 14.19], [4.386, 8.223, 7.369], [0.967, 4.082, 13.109], [6.209, 0.022, 7.288], [9.756, 0.559, 9.672], [0.701, 8.116, 7.11], [10.209, 9.089, 5.092], [0.93, 4.336, 10.367], [4.834, 3.936, 10.627], [6.171, 10.5, 5.658], [0.667, 1.459, 7.548], [8.306, 6.054, 10.043], [6.158, 4.43, 9.708], [5.028, 4.668, 12.042], [5.818, 1.536, 5.197], [7.659, 10.104, 5.082], [1.819, 3.884, 7.798], [4.148, 8.184, 5.746], [5.887, 1.155, 8.398], [1.2, 8.951, 5.806], [4.926, 4.071, 5.644], [9.696, 1.158, 8.138], [5.078, 9.391, 5.157], [9.135, 4.227, 11.699], [8.092, 4.337, 18.113], [1.77, 10.483, 5.818], [5.759, 2.565, 7.607], [9.74, 0.607, 18.187], [4.358, 2.597, 22.493], [0.358, 9.601, 20.905], [4.362, 10.004, 17.589], [7.074, 2.524, 13.887], [5.817, 9.46, 18.836], [7.024, 7.847, 21.391], [9.703, 8.024, 18.393], [4.361, 6.096, 22.492], [3.215, 0.848, 22.915], [3.491, 2.133, 17.551], [5.657, 7.846, 22.863], [7.446, 4.353, 16.643], [0.36, 6.099, 20.905], [5.609, 9.6, 20.907], [9.248, 5.448, 18.236], [0.405, 4.347, 22.86], [8.134, 2.597, 21.102], [8.137, 6.098, 21.1], [0.134, 3.184, 14.843], [4.753, 7.514, 12.829], [6.156, 5.569, 14.581], [1.38, 4.352, 19.189], [2.81, 3.705, 16.842], [7.377, 9.557, 17.382], [10.006, 5.058, 15.099], [8.465, 4.348, 22.913], [0.502, 6.201, 18.795], [5.606, 2.599, 20.906], [3.217, 7.848, 22.914], [8.856, 1.868, 15.741], [1.66, 7.858, 19.26], [0.355, 2.596, 20.902], [9.61, 2.596, 22.49], [3.214, 4.348, 22.918], [0.725, 3.268, 16.991], [5.656, 4.346, 22.862], [9.613, 9.596, 22.493], [6.779, 0.736, 19.219], [9.609, 6.096, 22.49], [0.408, 0.848, 22.862], [6.23, 3.562, 15.325], [1.773, 4.348, 21.389], [2.887, 9.598, 21.103], [3.085, 8.239, 17.208], [5.609, 6.097, 20.905], [6.439, 6.935, 17.08], [6.988, 7.793, 19.28], [8.735, 2.869, 18.416], [8.467, 0.849, 22.917], [4.36, 9.598, 22.492], [7.023, 0.848, 21.392], [4.371, 7.81, 18.771], [0.501, 9.606, 18.722], [5.439, 6.109, 18.667], [3.998, 8.234, 15.489], [2.884, 2.598, 21.104], [2.887, 6.096, 21.103], [0.297, 2.441, 18.761], [5.657, 0.849, 22.864], [1.773, 0.847, 21.388], [0.011, 6.83, 15.502], [4.257, 3.404, 15.212], [8.135, 9.598, 21.109], [1.775, 7.848, 21.389], [1.532, 9.397, 17.047], [8.466, 7.845, 22.917], [0.407, 7.849, 22.861], [7.022, 4.348, 21.389], [1.491, 0.892, 19.28], [4.861, 9.106, 13.902], [7.878, 1.062, 17.533], [4.075, 5.106, 17.66], [1.197, 7.283, 13.912], [8.042, 7.871, 17.727], [3.416, 2.026, 14.32], [8.613, 7.317, 16.051], [7.409, 6.293, 12.469], [1.985, 2.603, 15.1], [10.188, 6.318, 11.95], [5.677, 6.036, 12.884], [6.994, 6.896, 15.411], [6.431, 9.324, 10.301], [4.519, 1.007, 16.696], [6.887, 4.636, 19.166], [8.121, 2.252, 10.909], [8.306, 9.186, 11.68], [3.21, 1.814, 12.658], [1.424, 6.535, 16.925], [9.803, 9.483, 10.528]]}, "structure_after_r2SCAN": {"cell_angstrom": [10.5, 10.5, 28.0], "elements": "Si O Si O O Si Si O Si O O O O Si O Si O O O O Si O Si O O Si Si Si O O O O Si O O Si O O O Si O O O Si O Si O O O O O O O Si Si O O O O O O O Si Si Si O Si O O Si O O O Hf O O O Hf Hf O Hf O O O O O O O O O O Hf O O O Hf O O O Hf O O O O O Hf O O O Hf O Hf O Hf Hf O Hf O O O O O Hf Hf O Hf Hf O O O Hf O Hf Hf O O Hf O O O Hf O Hf Hf O O Al Al O O O O Al Al Ag Al O Ag O O O Al", "tags": "000011000110111111111010000111101010110101001101010011001110000000001100122111212212122122211111112122112221221221221211122211112212211221222111111111111111111111", "positions_angstrom": [[4.75, 7.036, 8.429], [2.42, 5.132, 5.684], [0.911, 1.338, 5.948], [9.968, 1.146, 5.179], [8.33, 0.153, 13.946], [7.194, 5.531, 9.023], [4.015, 5.354, 6.061], [6.361, 6.863, 8.639], [9.177, 10.267, 5.612], [2.112, 8.989, 9.003], [5.323, 0.168, 12.415], [8.077, 5.046, 7.782], [4.362, 8.042, 9.73], [4.209, 1.078, 11.61], [3.328, 10.373, 10.911], [0.35, 7.858, 12.684], [3.476, 4.535, 9.895], [10.146, 8.134, 9.467], [4.391, 0.303, 8.77], [0.594, 9.071, 11.722], [2.029, 4.759, 9.178], [4.184, 5.686, 7.67], [3.553, 9.57, 9.498], [8.884, 2.545, 7.894], [4.571, 6.675, 5.273], [6.017, 2.934, 6.036], [1.333, 4.062, 6.277], [8.287, 9.188, 13.284], [9.558, 8.212, 13.686], [7.004, 8.544, 14.175], [4.382, 0.763, 14.978], [9.097, 10.41, 7.252], [0.33, 4.61, 11.789], [2.568, 8.235, 5.292], [4.802, 2.371, 10.715], [8.727, 3.839, 6.921], [9.948, 2.202, 13.359], [6.898, 1.042, 9.608], [7.56, 3.459, 5.832], [8.66, 5.848, 11.542], [10.188, 4.301, 6.284], [6.385, 2.003, 16.516], [1.618, 2.688, 5.442], [0.97, 7.788, 8.645], [1.664, 6.326, 8.878], [8.634, 1.724, 14.132], [4.386, 8.223, 7.369], [1.127, 4.24, 13.067], [6.209, 0.022, 7.288], [9.772, 0.588, 9.667], [0.701, 8.116, 7.11], [10.209, 9.089, 5.092], [0.932, 4.343, 10.332], [4.856, 4.005, 10.627], [6.171, 10.5, 5.658], [0.667, 1.459, 7.548], [8.353, 6.051, 10.01], [6.177, 4.454, 9.702], [5.095, 4.762, 12.03], [5.818, 1.536, 5.197], [7.659, 10.104, 5.082], [1.819, 3.884, 7.798], [4.148, 8.184, 5.746], [5.887, 1.155, 8.398], [1.2, 8.951, 5.806], [4.926, 4.071, 5.644], [9.696, 1.158, 8.138], [5.078, 9.391, 5.157], [9.198, 4.297, 11.733], [8.316, 4.591, 18.03], [1.77, 10.483, 5.818], [5.759, 2.565, 7.607], [9.971, 0.869, 18.132], [4.598, 2.872, 22.433], [0.597, 9.876, 20.845], [4.603, 10.232, 17.537], [7.33, 2.654, 13.808], [6.054, 9.7, 18.782], [7.264, 8.122, 21.331], [9.934, 8.287, 18.308], [4.6, 6.371, 22.432], [3.454, 1.123, 22.855], [3.761, 2.386, 17.499], [5.897, 8.121, 22.803], [7.655, 4.574, 16.565], [0.6, 6.374, 20.845], [5.848, 9.875, 20.847], [9.466, 5.714, 18.144], [0.645, 4.622, 22.8], [8.374, 2.872, 21.042], [8.376, 6.373, 21.04], [0.362, 3.331, 14.809], [4.903, 7.645, 12.804], [6.31, 5.728, 14.55], [1.585, 4.624, 19.142], [3.07, 3.928, 16.747], [7.612, 9.797, 17.317], [10.223, 5.2, 15.095], [8.704, 4.623, 22.853], [0.721, 6.463, 18.734], [5.845, 2.874, 20.846], [3.456, 8.124, 22.854], [9.093, 2.06, 15.683], [1.897, 8.122, 19.189], [0.594, 2.872, 20.842], [9.849, 2.872, 22.43], [3.453, 4.623, 22.858], [0.992, 3.49, 16.945], [5.895, 4.622, 22.802], [9.852, 9.872, 22.433], [7.018, 0.988, 19.163], [9.849, 6.372, 22.43], [0.648, 1.124, 22.802], [6.481, 3.704, 15.246], [2.013, 4.623, 21.329], [3.126, 9.874, 21.043], [3.283, 8.474, 17.198], [5.848, 6.372, 20.845], [6.635, 7.166, 17.04], [7.237, 8.052, 19.22], [8.967, 3.13, 18.343], [8.706, 1.125, 22.857], [4.6, 9.873, 22.432], [7.263, 1.123, 21.332], [4.61, 8.056, 18.737], [0.731, 9.88, 18.662], [5.644, 6.345, 18.622], [4.148, 8.409, 15.454], [3.123, 2.874, 21.044], [3.127, 6.372, 21.043], [0.523, 2.706, 18.716], [5.896, 1.124, 22.804], [2.012, 1.122, 21.328], [0.186, 6.988, 15.45], [4.504, 3.573, 15.116], [8.375, 9.873, 21.049], [2.014, 8.123, 21.329], [1.796, 9.705, 17.017], [8.706, 8.12, 22.857], [0.647, 8.124, 22.801], [7.262, 4.623, 21.329], [1.72, 1.161, 19.222], [5.015, 9.235, 13.871], [8.111, 1.288, 17.496], [4.287, 5.359, 17.596], [1.349, 7.365, 13.824], [8.266, 8.103, 17.659], [3.628, 2.188, 14.257], [8.794, 7.489, 15.997], [7.5, 6.41, 12.423], [2.221, 2.791, 15.047], [10.275, 6.392, 11.891], [5.777, 6.138, 12.859], [7.17, 7.044, 15.376], [6.403, 9.366, 10.415], [4.752, 1.224, 16.644], [7.132, 4.902, 19.102], [8.11, 2.34, 10.864], [8.398, 9.286, 11.665], [3.274, 1.865, 12.638], [1.627, 6.792, 16.862], [9.86, 9.524, 10.503]]}, "run_times": ["melt and quench of 2 cells with the learned potential PET-MAD, 64 runs (162 atoms): 2,179 to 6,500 s each on 4 vCPUs (AMD EPYC, Intel Xeon).", "r²SCAN relaxation, 127 runs (162 atoms): 92 to 948 s each on 16 vCPUs (AMD EPYC, Intel Xeon).", "HSE06 single point, 4 runs (162 atoms): 328 to 1,134 s each on 16 vCPUs (AMD EPYC, Intel Xeon)."]}